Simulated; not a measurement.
{"formula": "La3MgGaSe7", "space_group": "P6_3", "property": "refractive index and optical absorption", "method": {"name": "r²SCAN+rVV10 by independent particles, moved to HSE06's gap, without excitons, local fields, phonons or spin–orbit coupling", "program": "dft", "known_error": "In our tests on 54 crystals with direct gaps over 1.2 eV, it missed the refractive index measured below the gap by 3% on average, while Abbe numbers were about a quarter too high, and absorption near the edge was often only half the measured."}, "notes": ["r²SCAN+rVV10 misplaces the f levels of La, so the transitions from or to them are unreliable.", "The onsets share the error of HSE06's gap. In our tests on 150 semiconductors to which it gave 1 to 4 eV, HSE06 missed the measured gap by 0.3 eV on average, and was up to about 1 eV too narrow in ionic ones.", "Coordinates of k are in the reciprocal axes of the conventional cell.", "The remaining notes are on the crystal's structure and ground state.", "The gap in r²SCAN+rVV10 is typically 20 to 30% too narrow, by our tests."], "caution": "Some of these results are doubtful; see the notes after them.", "values": {"refractive_index_at_long_wavelengths": 2.66, "electronic_permittivity": 7.07, "refractive_index_at_589_nm": 2.86, "refractive_index_at_589_nm_by_polarisation": {"across c": 2.86, "along c": 2.85}, "birefringence_at_long_wavelengths": 0.017, "birefringence_at_589_nm": 0.011, "abbe_number": 10, "onset_of_direct_absorption_at_1_per_μm_eV": 3.15, "onset_above_band_gap_eV": 0.37, "onset_of_direct_absorption_at_10_per_μm_eV": 3.42, "direct_absorption_at_589_nm_per_μm": 0, "efficiency_of_an_ideal_solar_cell_0.5_μm_thick_by_direct_absorption_percent": 3.0}, "structure": {"cell": {"a": 10.57, "c": 6.396}, "sites": [["La", "6c", 0.1498, 0.3763, 0], ["Mg", "2a", 0, 0, 0.2074], ["Ga", "2b", "1/3", "2/3", 0.5859], ["Se", "2b", "1/3", "2/3", 0.2154], ["Se", "6c", 0.092, 0.5717, 0.7295], ["Se", "6c", 0.0978, 0.241, 0.4498]], "relaxed_in": "r²SCAN+rVV10", "starting_structure": "a guess, made by putting other elements into another crystal's structure, and relaxing or resizing it with learned potentials"}, "ground_state": {"method": "r²SCAN+rVV10", "program": "dft", "energy_above_hull_meV_per_atom": 0, "magnetic_order": "none"}, "notes_on_the_results": {"notes": ["Every transition is moved up by 0.51 eV, which makes the least direct gap 3.06 eV, as in HSE06. The band gap in HSE06 is 2.78 eV, and without phonons nothing is absorbed between the two.", "The transition across r²SCAN+rVV10's least direct gap, at a point near k = (0.25, 0.25, 0), is weak: its Kane energy 2|p|²/m is 0.06 eV, as a mean over polarisations (0.09 across c and 0.01 along c). The first transition at that point whose mean Kane energy is 1 eV or more lies 0.68 eV higher.", "The polarisations' onsets lie close together: their spread, from where one reaches 1 per μm to where all do, is 0.04 eV.", "Up to 10 eV, the mean ε₂, smoothed by 0.1 eV, has peaks of 11 at 4.6 eV and 11 at 5.9 eV.", "Sunlight (AM1.5G) offers 3.3 mA/cm² above the band gap of 2.78 eV, of which a film 500 nm thick on a mirror, with no reflection at its front, absorbs 1.3 by direct transitions. With only the radiative loss of a perfect absorber with that gap, a film's efficiency would be 3.0%.", "Spin–orbit coupling, which is left out, narrows the least direct gap by 0.10 eV, and may move the onsets by as much."]}, "run_times": {"this_property": ["HSE06 single point with band energies (24 atoms, 36 k-points, bands at 6 k-points): 73 s on 32 vCPUs (AMD EPYC).", "r²SCAN+rVV10 single point with independent-particle optics (24 atoms, 45 k-points, 352 bands, k·p interpolation between the k-points): 4.9 min on 4 vCPUs (AMD EPYC).", "r²SCAN+rVV10 single point with independent-particle optics (24 atoms, 45 k-points, 1 k-point for the optics, 121 empty bands): 44 s on 16 vCPUs (AMD EPYC).", "Together these used 70 vCPU-minutes."]}}